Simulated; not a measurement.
{"material": "amorphous SiO₂", "defect": "Mo in place of Si", "method": "These results are calculated by density functional theory, in the hybrid HSE06 unless a key names another functional. The film is modelled by 6 periodic cells, with no surface, which were chosen from 12 for a low energy, a wide gap and few dangling bonds. First the learned potential PET-MAD-S 1.6 quenched them from the melt at about 80 K/ps, with springs to keep hot anions from pairing. r²SCAN then aged each by keeping whichever of over 100 local disturbances lowered it, and r²SCAN+rVV10 relaxed it to zero stress. Plain r²SCAN then relaxed its atoms once more. Each site is a random Si atom of a cell. The film only relaxes about the defect, and isn't melted or annealed with it, so an impurity that was there during growth may be bonded otherwise. Our plane-wave PAW DFT code relaxed each charge at fixed volume and spin, first in r²SCAN (500 eV) from distorted starts and from the neighbouring charges' structures, and then in HSE06 (450 eV) from the best of those, at the k-point (¼, ¼, ¼), with Γ too for the band edges. Spin–orbit coupling and zero-point motion are left out. Charged cells have Kumagai and Oba's correction, and vertical levels that of Gake et al., both in our own code, with the film's dielectric constants from perturbation theory in r²SCAN, at Γ in one to three of its cells.", "known_error": "In our tests, mostly on vacancies, H and main-group guests in oxides and nitrides, a site's thermodynamic level in HSE06 moved by 0.05 eV in VASP at the same structures (root mean square), by 0.2 in a cell four times as large, and by 0.2 with 60% more starts, which moved a mean of six sites by 0.1. Most hardly moved, and a few by 1 eV or more. Those starts moved HSE06's vertical levels by 0.4 eV, and formation energies in both HSE06 and r²SCAN by 0.2, apart from two sites in Si₃N₄. Where we compared them, HSE06's gaps of such cells lay from about 1.5 eV under measured ones (SiO₂ and AlN) to about 1 over (Nb₂O₅), so whether a level near an edge is in a real film's gap isn't settled.", "check_against_measurements": "In HSE06, eleven vertical levels in amorphous oxides were 0.9 eV from measured absorption, photoemission and detrapping energies (root mean square), which misses our bar of 0.6, though an absorption also has the attraction that these leave out. The error in a change was 1.2 eV, against 2.1 for predicting none. HSE06's thermodynamic levels in two silicate glasses failed against redox potentials in melts: under 80% of pairs were in order, and changes were worse than predicting none. A melt compensates each charge and these cells don't, and the errors follow the defect's charge, by about 1 eV for each unit.", "warnings": ["Some of these results are doubtful; see the notes after them."], "definitions": "A level is the Fermi level at which two relaxed charges are equal in energy, whatever barrier lies between them. A vertical level keeps the atoms of its first charge, and has no attraction between electron and hole. Each method's edges are its own highest filled and lowest empty levels of the same cell with nothing added. They can be tail states, and they and the film's own traps can lie on the miscoordinated atoms that a fast quench leaves. U is the level at which a charge gains an electron less that at which it loses one. It is given only at sites where every carrier is on or beside the defect, and the spin on the Mo changes in both steps with no bond between anions made or broken, so its mean needn't be the difference of the mean levels. A carrier counts as spread if under about half of it lies in a sphere of 15 atoms' volume. So small a cell can't hold a shallow, hydrogen-like state. A state with no unpaired electron is spin-restricted. Each method has its own state of each charge, which is the lowest that it found, except that one with a spread carrier has to be 0.7 eV lower to count, and one with a carrier trapped elsewhere 0.5 eV. Charges that weren't tried can be lower, as the film itself can trap further carriers. A bond is any contact within 0.45 Å of the covalent radii's sum that no third atom bridges at over 80°. Formation energies have the Fermi level at the method's own valence edge, and exchange atoms with bcc Mo and Si. They leave out what the glass itself gained, where undoing the defect shows a gain. If the Mo held all the change, its formal valence would be the charge plus 4. An atom's spin or share is that in its Voronoi cell.", "charges_tried": ["+2", "+1", "0", "−1"], "site": "6 of 6", "place_angstrom": [9.32, 11.23, 5.64], "bonds_of_the_Si_that_was_there_in_r2scan": "O at 1.60, O at 1.60, O at 1.62, O at 1.63 Å", "the_host_cells_atoms_by_number_of_bonds_in_r2scan": {"O": {"2": 72}, "Si": {"4": 36}}, "structure_before_relaxing_made_from_the_r2scan_host": {"lattice_angstrom": [[11.895, -0.315, -0.535], [-0.315, 11.763, -0.245], [-0.535, -0.245, 11.568]], "positions_angstrom": {"O1": [7.01, 2.31, 7.44], "O2": [3.79, 7.68, 5.48], "O3": [6.27, 6.72, 5.61], "O4": [5.13, 6.77, 0.76], "O5": [3.93, 9.84, 2.13], "O6": [6.2, 2.15, 0.77], "O7": [4.77, 0.91, 2.58], "O8": [8.99, 0.63, 6.83], "O9": [10.83, 5.07, 5.82], "O10": [11.4, 1.51, 8.77], "O11": [4.18, 3.23, 3.4], "O12": [0.66, 2.2, 5.0], "O13": [10.05, 10.08, 6.47], "O14": [0.04, 6.63, 8.41], "O15": [2.13, 10.5, 0.28], "O16": [8.41, 5.44, 6.81], "O17": [2.08, 1.24, 6.97], "O18": [3.14, 10.77, 6.29], "O19": [2.69, 3.73, 0.5], "O20": [10.22, 3.77, 8.01], "O21": [8.09, 3.7, -0.16], "O22": [11.34, 9.87, 0.41], "O23": [8.19, 1.07, -0.55], "O24": [7.39, 6.51, 1.95], "O25": [7.14, 1.1, 5.07], "O26": [2.71, 5.65, 10.67], "O27": [1.07, 5.8, 0.58], "O28": [11.13, 7.71, 5.82], "O29": [10.66, 0.18, 4.89], "O30": [2.34, 1.82, 2.39], "O31": [4.39, 5.68, 4.0], "O32": [10.57, 6.44, 10.13], "O33": [2.72, 7.92, 7.86], "O34": [10.15, 0.17, 10.63], "O35": [3.76, 1.35, 0.21], "O36": [8.92, 3.07, 5.81], "O37": [5.31, 3.92, 5.64], "O38": [3.78, 5.61, 7.1], "O39": [8.96, 4.37, 2.26], "O40": [5.44, 11.28, 0.52], "O41": [9.53, -0.34, 1.28], "O42": [0.64, 4.11, 9.96], "O43": [2.88, 8.02, 0.55], "O44": [6.59, 4.36, 3.34], "O45": [10.07, 8.13, 8.19], "O46": [5.7, 10.63, 5.77], "O47": [10.46, 4.79, 0.2], "O48": [4.04, 7.93, 10.1], "O49": [5.84, 2.22, 9.77], "O50": [2.49, 10.02, 9.41], "O51": [0.55, 3.34, 7.46], "O52": [8.44, 6.0, 4.28], "O53": [2.68, 3.6, 5.96], "O54": [6.37, 9.0, 1.28], "O55": [4.45, 3.1, 7.88], "O56": [3.46, 1.0, 4.77], "O57": [0.42, 8.62, 10.13], "O58": [10.0, 2.28, 0.91], "O59": [5.52, 7.82, 3.32], "O60": [1.1, 1.72, 0.12], "O61": [11.25, 7.17, 1.14], "O62": [8.12, 10.59, 4.76], "O63": [6.15, 10.86, 3.13], "O64": [8.51, 7.96, 6.07], "O65": [1.36, 9.08, 2.39], "O66": [5.13, 0.51, 7.88], "O67": [4.7, 9.65, 8.07], "O68": [0.16, 11.23, 9.79], "O69": [-0.16, 0.5, 3.05], "O70": [0.94, 11.39, 4.85], "O71": [10.65, 9.41, 2.6], "O72": [1.41, 6.48, 6.14], "Si73": [6.69, 2.12, 11.11], "Si74": [2.58, 0.16, 5.86], "Si75": [11.22, 7.31, 8.96], "Si76": [-0.22, 8.99, 2.05], "Si77": [2.59, 9.38, 1.37], "Si78": [11.45, 6.03, 0.0], "Si79": [4.05, 4.07, 6.67], "Si80": [5.48, 10.26, 1.8], "Si81": [9.93, 8.48, 6.62], "Si82": [5.12, 0.99, 1.01], "Si83": [1.14, 10.05, 10.3], "Si84": [6.65, 11.24, 4.6], "Si85": [9.39, 3.79, 0.82], "Si86": [8.01, 1.81, 6.27], "Si87": [10.57, 10.74, 1.59], "Si88": [7.88, 6.53, 5.71], "Si89": [9.61, 0.86, 0.18], "Si90": [4.62, 10.83, 6.95], "Si91": [1.51, 4.69, 11.2], "Si92": [5.01, 7.03, 4.63], "Si93": [6.11, 7.49, 1.82], "Si94": [2.91, 6.91, 6.63], "Si95": [7.85, 5.31, 2.94], "Si96": [2.47, 2.16, 0.8], "Si97": [-0.25, 3.35, 8.85], "Si98": [0.13, 0.71, 4.62], "Si99": [1.46, 2.62, 6.36], "Si100": [9.59, 4.33, 6.61], "Si101": [5.17, 4.27, 4.07], "Si102": [5.61, 2.02, 8.21], "Si103": [-0.3, 0.79, 10.53], "Si104": [3.52, 8.88, 8.88], "Si105": [3.64, 1.73, 3.36], "Si106": [3.45, 6.96, 11.27], "Si107": [-0.07, 6.61, 6.78], "Mo108": [9.32, 11.23, 5.64]}}, "gap_in_hse06_ev": 7.48, "gap_in_r2scan_ev": 6.37, "levels": [{"charges": "+2/+1", "above_valence_edge_in_hse06_ev": 1.37, "below_conduction_edge_in_hse06_ev": 6.11, "above_valence_edge_in_r2scan_ev": 0.75}, {"charges": "+1/0", "above_valence_edge_in_hse06_ev": 3.41, "below_conduction_edge_in_hse06_ev": 4.07, "above_valence_edge_in_r2scan_ev": 2.69}, {"charges": "0/−1", "above_valence_edge_in_hse06_ev": 6.09, "below_conduction_edge_in_hse06_ev": 1.4, "above_valence_edge_in_r2scan_ev": 5.04}], "vertical_levels": [{"from_charge": "+2", "to_charge": "+1", "above_valence_edge_in_hse06_ev": 2.69, "below_conduction_edge_in_hse06_ev": 4.79}, {"from_charge": "+1", "to_charge": "+2", "above_valence_edge_in_hse06_ev": 0.02, "below_conduction_edge_in_hse06_ev": 7.46}, {"from_charge": "+1", "to_charge": "0", "above_valence_edge_in_hse06_ev": 4.68, "below_conduction_edge_in_hse06_ev": 2.81}, {"from_charge": "0", "to_charge": "+1", "above_valence_edge_in_hse06_ev": 2.08, "below_conduction_edge_in_hse06_ev": 5.4}, {"from_charge": "0", "to_charge": "−1", "above_valence_edge_in_hse06_ev": 7.82, "below_conduction_edge_in_hse06_ev": -0.34, "notes_on_hse06": ["Here it lies within the conduction band."]}, {"from_charge": "−1", "to_charge": "0", "above_valence_edge_in_hse06_ev": 3.21, "below_conduction_edge_in_hse06_ev": 4.27}], "u_by_charge_in_hse06_ev": {"+1": 2.04, "0": 2.68}, "states_in_hse06": [{"charge": "+2", "unpaired_electrons": 0, "lowest_of_the_charges_tried_at_fermi_levels": "below 1.37 eV", "formation_energy_in_r2scan_ev": 2.01, "correction_included_in_hse06_ev": 1.94, "bonds_of_the_added_Mo": "O at 1.74, O at 1.74, O at 1.75, O at 1.76 Å", "unpaired_electrons_tried_in_either_method": [0], "starts": {"HSE06": 1, "r²SCAN": 7}, "largest_force_ev_per_angstrom": 0.053, "relaxed_positions_of_atoms_that_moved_over_0.15_angstrom": {"O13": [10.11, 9.96, 6.66], "O29": [10.82, 0.15, 4.81], "O45": [10.01, 7.96, 8.29], "O70": [1.06, 11.45, 4.65], "Si81": [9.93, 8.27, 6.73], "Si84": [6.49, 11.3, 4.58], "Si86": [7.88, 1.98, 6.23], "Si98": [0.31, 0.78, 4.38]}}, {"charge": "+1", "unpaired_electrons": 1, "carriers": "on or beside the defect", "lowest_of_the_charges_tried_at_fermi_levels": "above 1.37 eV and below 3.41 eV", "formation_energy_in_r2scan_ev": 2.76, "correction_included_in_hse06_ev": 0.56, "bonds_of_the_added_Mo": "O at 1.78, O at 1.79, O at 1.81, O at 1.83 Å", "atoms_with_most_spin": [{"atom": "Mo108", "spin": 0.75}], "unpaired_electrons_tried_in_either_method": [1], "starts": {"HSE06": 1, "r²SCAN": 9}, "largest_force_ev_per_angstrom": 0.037, "relaxed_positions_of_atoms_that_moved_over_0.15_angstrom": {"O8": [9.0, 0.81, 6.94], "O12": [0.74, 2.26, 4.88], "O13": [10.02, 9.93, 6.77], "O19": [2.82, 3.67, 0.41], "O27": [1.16, 5.67, 0.65], "O29": [10.71, 0.32, 4.67], "O32": [10.69, 6.33, 10.26], "O45": [9.96, 7.87, 8.32], "O47": [10.57, 4.71, 0.36], "O61": [11.37, 7.09, 1.26], "O69": [-0.08, 0.47, 2.88], "Si78": [11.56, 5.94, 0.13], "Si81": [9.88, 8.29, 6.79], "Si98": [0.26, 0.78, 4.41], "Mo108": [9.47, 11.25, 5.7]}}, {"charge": "0", "unpaired_electrons": 2, "carriers": "on or beside the defect", "lowest_of_the_charges_tried_at_fermi_levels": "above 3.41 eV and below 6.09 eV", "formation_energy_in_r2scan_ev": 5.45, "bonds_of_the_added_Mo": "O at 1.85, O at 1.87, O at 1.88, O at 1.90 Å", "atoms_with_most_spin": [{"atom": "Mo108", "spin": 1.55}, {"atom": "O62", "spin": 0.13, "from_the_added_atom_angstrom": 1.9, "bonds": "Si at 1.60, Mo at 1.90 Å"}], "unpaired_electrons_tried_in_either_method": [0, 2], "starts": {"HSE06": 1, "r²SCAN": 13}, "largest_force_ev_per_angstrom": 0.031, "relaxed_positions_of_atoms_that_moved_over_0.15_angstrom": {"O1": [6.83, 2.48, 7.37], "O8": [8.84, 0.84, 7.08], "O12": [0.73, 2.23, 4.87], "O13": [10.23, 9.91, 6.81], "O19": [2.85, 3.67, 0.37], "O27": [1.17, 5.64, 0.63], "O29": [10.66, 0.24, 4.57], "O32": [10.71, 6.29, 10.22], "O45": [9.98, 7.81, 8.27], "O47": [10.56, 4.71, 0.34], "O60": [1.22, 1.72, 0.03], "O61": [11.39, 7.07, 1.22], "O69": [-0.02, 0.44, 2.85], "Si75": [11.26, 7.16, 9.0], "Si78": [11.57, 5.92, 0.09], "Si81": [9.93, 8.33, 6.74], "Si86": [7.89, 1.91, 6.3], "Si96": [2.59, 2.11, 0.72], "Si98": [0.2, 0.74, 4.43], "Mo108": [9.52, 11.34, 5.86]}}, {"charge": "−1", "unpaired_electrons": 1, "carriers": "on or beside the defect", "lowest_of_the_charges_tried_at_fermi_levels": "above 6.09 eV", "formation_energy_in_r2scan_ev": 10.49, "correction_included_in_hse06_ev": 0.29, "bonds_of_the_added_Mo": "O at 1.66, O at 1.93, O at 1.94, O at 2.00, Si at 2.56 Å", "atoms_with_most_spin": [{"atom": "Mo108", "spin": 0.84}], "other_minima": [{"uncorrected_energy_over_this_in_hse06_ev": 0.13, "unpaired_electrons": 3}], "unpaired_electrons_tried_in_either_method": [1, 3], "starts": {"HSE06": 2, "r²SCAN": 15}, "largest_force_ev_per_angstrom": 0.013, "relaxed_positions_of_atoms_that_moved_over_0.15_angstrom": {"O8": [9.01, -0.5, 8.19], "O9": [10.93, 4.89, 5.75], "O12": [0.77, 2.32, 5.14], "O13": [10.4, 9.93, 5.9], "O17": [2.22, 1.34, 7.07], "O19": [2.56, 3.81, 0.62], "O22": [11.48, 10.31, 0.73], "O25": [6.94, 1.17, 5.0], "O27": [0.97, 5.94, 0.58], "O28": [11.24, 7.47, 5.57], "O29": [10.89, 0.73, 5.86], "O32": [10.52, 6.47, 9.94], "O38": [3.93, 5.66, 7.16], "O41": [9.53, -0.21, 1.38], "O42": [0.49, 4.12, 10.1], "O45": [10.22, 8.16, 7.89], "O46": [5.56, 10.64, 5.71], "O47": [10.36, 5.01, 0.19], "O51": [0.75, 3.44, 7.63], "O53": [2.8, 3.68, 6.03], "O58": [10.09, 2.39, 0.8], "O61": [11.18, 7.48, 0.87], "O62": [8.03, 10.68, 4.95], "O64": [8.63, 7.93, 5.86], "O69": [-0.68, 0.59, 3.72], "O70": [0.83, 11.48, 5.08], "O72": [1.54, 6.33, 6.12], "Si75": [11.24, 7.31, 8.77], "Si76": [-0.24, 9.18, 2.07], "Si78": [11.37, 6.21, -0.13], "Si81": [10.13, 8.43, 6.27], "Si87": [10.46, 10.88, 1.92], "Si98": [-0.01, 0.87, 5.16], "Si99": [1.59, 2.72, 6.48], "Si107": [0.02, 6.44, 6.68], "Mo108": [9.14, 11.42, 6.35]}}], "notes_on_the_results": {"warnings": ["HSE06 often shares a hole between two O in silica, as at five of our six sites of Al there, where spin resonance finds it on one."]}}